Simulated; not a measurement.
{"formula": "In3TeSe3", "space_group": "R-3m", "property": "random alloy", "of": {"alloy": "In3(Te1-xSex)4", "x": 0.75}, "method": {"name": "r²SCAN+rVV10 on a special quasirandom cell of 56 atoms, at 0 K and without the entropy of mixing", "program": "The DFT code, and icet 4.0 for the arrangement", "known_error": "We have no test on such alloys, and in our tests on eight alloys of two metals, the mixing energy missed the measured or fitted one by 17 meV per atom on average, and by 48 in Cu–Au."}, "notes": ["Neither end member was found to have moments, and the cell was calculated without spin.", "The distances are means over each shared site's 3 or 6 nearest atoms.", "Te is spread evenly over 2 kinds of site, though real atoms may prefer one.", "The formation energy is relative to fcc In, trigonal Te and trigonal Se."], "structure": {"cell": {"a": 4.069, "c": 39.293}, "sites": [["In", "3a", 0, 0, 0], ["In", "6c", 0, 0, 0.4261], [{"Te": 0.25, "Se": 0.75}, "6c", 0, 0, 0.1267], [{"Te": 0.25, "Se": 0.75}, "6c", 0, 0, 0.2911]], "relaxed_in": "r²SCAN+rVV10", "starting_structure": "one between the relaxed In3Te4 and In3Se4, both begun in the structure of In3Te4, which is a calculated one from the Materials Project"}, "values": {"mixing_energy_meV_per_atom": 10.0, "interaction_parameter_eV_per_shared_site": 0.093, "formation_energy_eV_per_atom": -0.584, "density_g_per_cm3": 6.27, "volume_Å3_per_atom": 26.83, "volume_above_vegards_law_percent": 1.0, "mean_nearest_neighbour_distances_Å": {"In–Te": 2.97, "In–Se": 2.86}}, "ground_state": {"method": "r²SCAN+rVV10", "program": "dft", "energy_above_hull_meV_per_atom": 25}, "notes_on_the_results": {"notes": ["Among measured and predicted phases the hull is of In2Se3 (I4_1/amd), InSe (R3m) and In7Te10 (R32), and lies 15 meV per atom below the end members in this structure, from which the mixing energy is taken.", "The mixing energy takes the end members on the cell's own k-points, and would be 10.2 meV per atom with them on their usual meshes. In our tests on small cells of metals, the k-points left errors of up to 4 meV per atom in the mixing energy.", "The structure is the supercell's average, in In3Te4's symmetry, and the atoms lie up to 0.20 Å from its sites. A learned potential took the relaxation's first steps, and DFT finished it."]}, "run_times": {"this_property": ["r²SCAN+rVV10 single point, 3 runs (7 atoms): from 6 s (169 k-points, spin-polarised, light settings) to 9 s (49 k-points, spin-polarised) on 4 vCPUs (Intel Xeon), summing to 22 s.", "r²SCAN+rVV10 relaxation, 2 runs (7 atoms): 24 s (432 k-points, 6 steps) and 29 s (196 k-points, 7 steps) on 4 vCPUs (Intel Xeon).", "r²SCAN+rVV10 single point with band energies (7 atoms, 256 k-points, bands at 111 k-points): 19 s on 4 vCPUs (Intel Xeon 6975P-C).", "r²SCAN+rVV10 single point with density of states (7 atoms, 100 k-points, 800-point k-mesh for the density of states): 12 s on 4 vCPUs (Intel Xeon 6975P-C).", "r²SCAN+rVV10+SOC single point with density of states (7 atoms, 100 k-points, 800-point k-mesh for the density of states): 3 s on one H100 GPU.", "The learned potential PET-MAD, first guess at the structure, which DFT may not use (7 atoms): 12 s on 4 vCPUs (Intel Xeon).", "r²SCAN+rVV10 single point, 3 runs (7 atoms): from 7 s (196 k-points, light settings) to 10 s (196 k-points, spin-polarised, light settings) on 4 vCPUs (AMD EPYC), summing to 27 s.", "r²SCAN+rVV10 single point, 3 runs: from 23 s (7 atoms, 576 k-points) to 3.0 min (56 atoms, 72 k-points) on 16 vCPUs (AMD EPYC), summing to 3.9 min.", "r²SCAN+rVV10 relaxation, 3 runs: from 10 s (7 atoms, 256 k-points, 6 steps) to 4.6 min (56 atoms, 32 k-points, 7 steps) on 16 vCPUs (AMD EPYC), summing to 5.0 min.", "r²SCAN+rVV10 single point with band energies (7 atoms, 256 k-points, bands at 140 k-points): 8 s on 16 vCPUs (AMD EPYC).", "The learned potential PET-MAD, relaxations of the shaken end members, with the choice of their supercell (56 atoms): 56 s on 4 vCPUs (Intel Xeon).", "icet and the learned potential PET-MAD, search for a special quasirandom structure, and its relaxation to start DFT from (56 atoms): 58 s on 4 vCPUs (Intel Xeon).", "Together these used 2.7 vCPU-hours and 3 s of an H100.", "Of these, the runs added for a random alloy's supercell (methods run: r²SCAN+rVV10, a learned potential) used 2.7 vCPU-hours.", "A calculation may also rest on runs that weren't added for it.", "Its runs, timed or not, include those on its pure end members."]}}